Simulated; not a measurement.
{"formula": "SrBi2Ta2O9", "space_group": "Cmc2_1", "property": "Seebeck coefficient against doping and temperature", "of": {"carriers": "holes"}, "method": {"name": "Boltzmann equation at a constant relaxation time, on r²SCAN's bands with spin–orbit coupling and without rVV10", "program": "The DFT code and BoltzTraP2 26.3.1", "known_error": "In our only tests with gaps over 1 eV in r²SCAN, on three oxides and TiCoSb, whose gaps reach 2.2 eV, it fell short of all 14 measured coefficients, typically by a third. Our checks add no k-points between the lines that a note describes, so a value can occasionally be off by several times what they show, above all where many bands cross near an edge, as in a supercell."}, "notes": ["Each mass is that of one parabolic band with as many holes and the same conductivity or Seebeck coefficient.", "While one sign of carrier conducts, the coefficient depends on how the relaxation time changes with energy, and not on its length. The second set of values has scattering in proportion to the density of states, which in doped crystals missed measurements by more, nearly always falling short, and sometimes had the wrong sign.", "Doping only moves the Fermi level in the static crystal's bands, which is crude at 10²¹ per cm³. Phonon drag and polarons are left out, and whether the crystal can be so doped or so heated isn't calculated.", "The remaining notes are on the crystal's structure and ground state.", "A crystal with this formula and space group has been made, but this one began from another, predicted structure, and needn't have the same arrangement of atoms.", "Without spin–orbit coupling, a wide gap in r²SCAN+rVV10 of an oxide of Bi is typically within about 10% of the measured edge of absorption.", "With spin–orbit coupling a gap in r²SCAN+rVV10 is usually too narrow, so it needn't be nearer the real one than the gap without."], "caution": "Some of these results are doubtful; see the notes after them.", "structure": {"cell": {"a": 30, "b": 5.529, "c": 5.512}, "sites": [["Sr", "4a", 0, 0.2452, 0], ["Bi", "8b", 0.1978, 0.2712, 0.564], ["Ta", "8b", 0.0691, 0.2536, 0.5001], ["O", "4a", 0, 0.2089, 0.5018], ["O", "8b", 0.0556, 0.5009, 0.7503], ["O", "8b", 0.0685, -0.0011, 0.2522], ["O", "8b", 0.131, 0.324, 0.5017], ["O", "8b", 0.2154, 0.39, 0.2151]], "relaxed_in": "r²SCAN+rVV10", "starting_structure": "a calculated one from the Materials Project"}, "values": {"net_doping_per_cm3": [1e+18, 1e+19, 1e+20, 1e+21], "seebeck_coefficient_microvolt_per_K": {"300 K": [761, 563, 367, 179], "600 K": [825, 627, 428, 230], "900 K": [850, 652, 453, 253]}, "seebeck_coefficient_with_scattering_by_density_of_states_microvolt_per_K": {"300 K": [673, 476, 286, 159], "600 K": [820, 622, 426, 242], "900 K": [860, 661, 463, 266]}, "seebeck_coefficient_by_axis_microvolt_per_K": {"a": {"300 K": [697, 499, 299, 87], "600 K": [738, 539, 340, 137], "900 K": [800, 601, 404, 215]}, "b": {"300 K": [773, 575, 379, 191], "600 K": [833, 635, 436, 237], "900 K": [855, 656, 458, 257]}, "c": {"300 K": [754, 556, 360, 172], "600 K": [820, 621, 423, 225], "900 K": [847, 648, 450, 250]}}, "conductivity_over_relaxation_time_1e18_per_ohm_m_s": {"300 K": [0.0059, 0.059, 0.58, 5.4], "600 K": [0.0055, 0.055, 0.55, 5.4], "900 K": [0.0056, 0.056, 0.56, 5.6]}, "conductivity_over_relaxation_time_by_axis_1e18_per_ohm_m_s": {"a": {"300 K": [0.0002, 0.002, 0.019, 0.14], "600 K": [9.8e-05, 0.00098, 0.0096, 0.077], "900 K": [6.9e-05, 0.00069, 0.0068, 0.059]}, "b": {"300 K": [0.007, 0.07, 0.69, 6.7], "600 K": [0.0071, 0.071, 0.71, 7.2], "900 K": [0.0074, 0.074, 0.74, 7.5]}, "c": {"300 K": [0.01, 0.1, 1.0, 9.3], "600 K": [0.0093, 0.093, 0.92, 9.1], "900 K": [0.0092, 0.092, 0.92, 9.1]}}, "fermi_level_below_the_valence_band_top_eV": {"300 K": [-0.16, -0.1, -0.04, 0.03], "600 K": [-0.38, -0.26, -0.14, -0.01], "900 K": [-0.6, -0.42, -0.24, -0.05]}, "conductivity_mass_in_electron_masses": {"300 K": [4.8, 4.8, 4.9, 5.2], "600 K": [5.1, 5.1, 5.1, 5.2], "900 K": [5.1, 5.1, 5.1, 5.1]}, "seebeck_mass_in_electron_masses": {"300 K": [7.9, 8.0, 8.0, 8.0], "600 K": [6.5, 6.5, 6.5, 6.2], "900 K": [5.3, 5.3, 5.3, 5.0]}, "highest_power_factor_over_relaxation_time_1e10_W_per_m_K2_s": {"300 K": 17, "600 K": 29, "900 K": 36}, "doping_at_that_power_factor_per_cm3": {"300 K": 1e+21, "600 K": 1e+21, "900 K": 1e+21}, "seebeck_coefficient_at_that_power_factor_microvolt_per_K": {"300 K": 179, "600 K": 230, "900 K": 253}, "gap_of_these_bands_eV": 2.43}, "ground_state": {"method": "r²SCAN+rVV10", "program": "dft", "energy_above_hull_meV_per_atom": 120, "magnetic_order": "none"}, "notes_on_the_results": {"notes": ["The bands have a gap of 2.43 eV, against a gap of 2.72 eV without spin–orbit coupling.", "The sums count the calculated bands' states within 1.2 eV of the band edges, with BoltzTraP2's limit on the Fermi function's argument (fd._FD_XMAX) set to 60. For the second set, our script finds the mean squared velocity at each energy in bins of 0.005 meV, on up to eight randomly shifted k-meshes.", "BoltzTraP2 interpolated the bands from 590 k-points that symmetry leaves distinct, and misses further points near the edges by about 2 meV. The crystal's lattice planes lie up to 15.0 Å apart, so each k-point near a band edge was put on a line of 16 across the zone, at right angles to those planes. As a check, the sums were repeated with lines of half as many, and with a Fourier series that is smoother from one line to the next, each time with other random shifts. That changes the given tables of Seebeck coefficients and conductivities by 2% or less, with a coefficient's size taken as at least 86 μV/K and at most 500.", "The values without an axis are for grains of all orientations side by side. It can conduct under 5% as well along a as it does at best, so the coefficient there is of little use.", "The highest power factor is sought among the dopings of 10¹⁷ to 10²¹ per cm³ that give the coefficient the carriers' own sign, and leave the Fermi level within 0.5 eV of the gap. At 300, 600 and 900 K it is still rising at one of those limits.", "The remaining notes are on the crystal's structure and ground state.", "The crystal's relaxation moved far from the starting structure.", "The crystal lies 120 meV per atom above another structure of this formula, a measured one (COD 1525918) in space group Cmc2_1 too but with its atoms arranged differently."]}, "run_times": {"this_property": ["r²SCAN single point (28 atoms, 20 k-points): 28 s on 4 vCPUs (AMD EPYC).", "r²SCAN single point (28 atoms, 96 k-points): 26 s on 16 vCPUs (AMD EPYC).", "r²SCAN single point with band energies, 3 runs (28 atoms, 20 k-points): from 24 s (bands at 39 k-points) to 29 s (bands at 48 k-points) on 16 vCPUs (AMD EPYC), summing to 79 s.", "r²SCAN+SOC single point with band energies, 3 runs (28 atoms, 20 k-points): from 75 s (bands at 26 k-points) to 99 s (bands at 123 k-points) on 16 vCPUs, summing to 4.2 min.", "r²SCAN+SOC single point with band energies, 3 runs (28 atoms, 20 k-points): from 7.5 min (bands at 130 k-points) to 9.3 min (bands at 131 k-points) on 16 vCPUs (Intel Xeon), summing to 25 min.", "BoltzTraP2, band interpolation and Boltzmann transport, 3 runs (28 atoms, 38 bands): from 46 s (318 irreducible k-points) to 63 s (590 irreducible k-points) on 4 vCPUs (Intel Xeon), summing to 2.9 min.", "Together these used 8.6 vCPU-hours."]}}